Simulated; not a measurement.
{"formula": "Ba3PbBr4F4", "space_group": "P4mm", "property": "refractive index and optical absorption", "method": {"name": "r²SCAN+rVV10 by independent particles, moved to HSE06's gap, without excitons, local fields, phonons or spin–orbit coupling", "program": "dft", "known_error": "In our tests on 54 crystals with direct gaps over 1.2 eV, it missed the refractive index measured below the gap by 3% on average, while Abbe numbers were about a quarter too high, and absorption near the edge was often only half the measured."}, "notes": ["If p, d or f levels of Pb form a band edge, spin–orbit coupling mixes them, which can shrink the spread between polarisations.", "The onsets share the error of HSE06's gap. In our tests on ten halides of Tl or Pb, HSE06 without spin–orbit coupling missed the measured gap by 0.3 eV on average, either way.", "In our tests on five halides of Tl or Pb, HSE06's gap with the coupling was 0.4 to 1.0 eV narrower than the measured one.", "The remaining notes are on the crystal's structure and ground state.", "Without spin–orbit coupling, the gap in r²SCAN+rVV10 of a halide of Tl or Pb is typically about 10% too narrow.", "With spin–orbit coupling a gap in r²SCAN+rVV10 is usually too narrow, so it needn't be nearer the real one than the gap without."], "caution": "Some of these results are doubtful; see the notes after them.", "values": {"refractive_index_at_long_wavelengths": 1.88, "electronic_permittivity": 3.54, "refractive_index_at_589_nm": 1.92, "refractive_index_at_589_nm_by_polarisation": {"across c": 1.93, "along c": 1.9}, "birefringence_at_long_wavelengths": 0.028, "birefringence_at_589_nm": 0.032, "abbe_number": 31, "onset_of_direct_absorption_at_1_per_μm_eV": 4.97, "onset_above_band_gap_eV": 0.08, "onset_of_direct_absorption_at_10_per_μm_eV": 5.4, "direct_absorption_at_589_nm_per_μm": 0, "efficiency_of_an_ideal_solar_cell_0.5_μm_thick_by_direct_absorption_percent": 0.0}, "structure": {"cell": {"a": 4.427, "c": 14.775}, "sites": [["Ba", "1a", 0, 0, 0], ["Ba", "1a", 0, 0, 0.4895], ["Ba", "1b", 0.5, 0.5, 0.6861], ["Pb", "1b", 0.5, 0.5, 0.1873], ["Br", "1a", 0, 0, 0.26], ["Br", "1a", 0, 0, 0.7673], ["Br", "1b", 0.5, 0.5, 0.4073], ["Br", "1b", 0.5, 0.5, 0.9184], ["F", "2c", 0.5, 0, 0.0966], ["F", "2c", 0.5, 0, 0.5875]], "relaxed_in": "r²SCAN+rVV10", "starting_structure": "a calculated one, made by putting other elements into a structure from the Materials Project or the Crystallography Open Database and relaxing it with the learned potential PET-OMat"}, "ground_state": {"method": "r²SCAN+rVV10", "program": "dft", "energy_above_hull_meV_per_atom": 10, "magnetic_order": "none"}, "notes_on_the_results": {"notes": ["Every transition is moved up by 0.66 eV, which makes the least direct gap 4.96 eV, as in HSE06. The band gap in HSE06 is 4.88 eV, and without phonons nothing is absorbed between the two.", "The transition across r²SCAN+rVV10's least direct gap, at Z, is allowed: its Kane energy 2|p|²/m is 1.59 eV, as a mean over polarisations (0.00 across c and 4.8 along c).", "Some polarisation reaches 1 per μm at 4.96 eV, and at 5.06 eV all of them do, a spread of 0.10 eV. By axis, it is first reached at 5.06 eV across c and 4.96 eV along c.", "Up to 12 eV, the mean ε₂, smoothed by 0.1 eV, has peaks of 3.7 at 5.7 eV and 6.2 at 8.2 eV.", "Spin–orbit coupling, which is left out, narrows the least direct gap by 0.58 eV, and may move the onsets by as much."]}, "run_times": {"this_property": ["HSE06 single point with band energies (12 atoms, 18 k-points, bands at 7 k-points): 17 s on 16 vCPUs (Intel Xeon).", "r²SCAN+rVV10 single point with independent-particle optics (12 atoms, 64 k-points, 16-point k-mesh for the optics, 119 bands, k·p interpolation between the k-points): 32 s on 4 vCPUs (Intel Xeon).", "r²SCAN+rVV10 single point with independent-particle optics (12 atoms, 64 k-points, 1 k-point for the optics, 43 empty bands): 43 s on 4 vCPUs (Intel Xeon).", "Together these used 9.5 vCPU-minutes."]}}